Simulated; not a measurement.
{"formula": "K3GeTe3", "space_group": "C2/c", "property": "Bader charges", "method": {"name": "r²SCAN+rVV10, with Bader's analysis of the density", "program": "our DFT code", "known_error": "In our tests on over 100 crystals, our DFT code's and VASP's mean charges of an element differed by 0.01 e in the median, and by about 0.3 e at most, in perchlorates, where our DFT code's match a calculation with all the electrons."}, "notes": ["A Bader charge is not an oxidation state: in a salt it's usually smaller, and in an alloy it also counts how the atoms share the space.", "Our own script averages the atoms' charges, and gives any maximum of the density on a bond between two like atoms of a non-metal or metalloid to those atoms.", "The values leave out spin–orbit coupling.", "The remaining notes are on the crystal's structure and ground state.", "The gap in r²SCAN+rVV10 is typically 20 to 30% too narrow, by our tests."], "structure": {"cell": {"a": 15.949, "b": 13.439, "c": 9.633, "beta": 95.6}, "sites": [["K", "4e", 0, 0.0929, 0.25], ["K", "4e", 0, 0.3987, 0.25], ["K", "8f", 0.0895, 0.293, 0.6338], ["K", "8f", 0.2284, 0.0167, 0.7121], ["Ge", "8f", 0.1786, 0.2556, 0.042], ["Te", "8f", 0.0847, 0.1153, 0.9324], ["Te", "8f", 0.1116, 0.426, 0.9682], ["Te", "8f", 0.1895, 0.2389, 0.3124]], "relaxed_in": "r²SCAN+rVV10", "starting_structure": "a measured one from the Crystallography Open Database"}, "values": {"mean_charges_e": {"K": 0.8, "Ge": 0.36, "Te": -0.92}, "mean_basin_volumes_Å3": {"K": 23.6, "Ge": 20.2, "Te": 55.0}}, "ground_state": {"method": "r²SCAN+rVV10", "program": "our DFT code", "energy_above_hull_meV_per_atom": 0, "magnetic_order": "none"}, "run_times": {"this_property": ["Our DFT code, r²SCAN+rVV10 single point with Bader charges (28 atoms, 48 k-points): 35 s on 16 vCPUs (AMD EPYC)."]}}